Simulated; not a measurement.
{"formula": "CaMoF6", "space_group": "C2/m", "property": "electric field gradients and quadrupole couplings", "method": {"name": "r²SCAN+U (U = 2.7 eV on Mo)", "program": "dft", "known_error": "In our tests on 74 crystals, none a known magnet or with a U, 83 quadrupole couplings lay typically 10% from the measured ones, but small ones can be far off, and in four salts with nearly degenerate d orbitals Fe's Mössbauer splittings were mostly 1.6 to 3 times too large."}, "notes": ["The gradients are for atoms at rest. Vzz is the tensor's principal value of largest size. A coupling is the size of eQVzz/h, for the isotope's tabulated quadrupole moment Q (Stone, IAEA, INDC(NDS)-0833, 2021). A site's number counts its element's sites in the structure's order.", "The gradients are those of the magnetic state, whose order, uneven filling of the orbitals or slight distortion can give a site a gradient or an asymmetry that the structure's symmetry forbids. Where it makes a site's atoms differ, the largest is given. An NQR line leaves out the hyperfine field of that order, which would split it.", "The remaining notes are on the crystal's structure and ground state.", "The gap in r²SCAN+U may be too narrow, but a U on Mo or W can also open a gap in a crystal that is really a metal.", "r²SCAN+U can choose the wrong magnetic order, or give one to a crystal that really has none."], "caution": "The crystal's structure or ground state is in some doubt; see the notes after the results.", "structure": {"cell": {"a": 10.122, "b": 5.947, "c": 5.811, "beta": 125.65}, "sites": [["Ca", "2a", 0, 0, 0], ["Mo", "2d", 0, 0.5, 0.5], ["F", "4i", 0.2636, 0, 0.3454], ["F", "8j", 0.0411, 0.2689, 0.7709]], "relaxed_in": "r²SCAN+U (U = 2.7 eV on Mo)", "starting_structure": "a calculated one from the Alexandria database"}, "values": {"sites": {"Ca": {"Vzz_1e21_V_per_m2": -1.83, "asymmetry": 0.04, "Vzz_axis": "towards a neighbouring F", "isotope": "43Ca", "quadrupole_coupling_size_MHz": 1.81, "highest_NQR_line_MHz": 0.387}, "Mo": {"Vzz_1e21_V_per_m2": -17.1, "asymmetry": 0.01, "isotope": "95Mo", "quadrupole_coupling_size_MHz": 9.08, "highest_NQR_line_MHz": 2.72}, "F1": {"Vzz_1e21_V_per_m2": 9.66, "asymmetry": 0.05}, "F2": {"Vzz_1e21_V_per_m2": 8.37, "asymmetry": 0.65}}}, "ground_state": {"method": "r²SCAN+U", "program": "dft", "energy_above_hull_meV_per_atom": 0, "magnetic_order": "antiferromagnetic", "kind_of_order_is_decided_in_this_method": false}, "notes_on_the_results": {"notes": ["The remaining notes are on the crystal's structure and ground state.", "The crystal's relaxation moved far from the starting structure.", "The magnetic order is undecided, since the lowest states are too close to rank with confidence.", "The gap depends on the order: in r²SCAN+U and on the same k-points, another state, with a net moment of 2.0 μB per formula unit, has a gap that is 0.10 eV narrower.", "The electrons with a U may settle in several states, and this is the lowest that a search found in this cell."]}, "run_times": {"this_property": ["r²SCAN+U single point with electric field gradients (16 atoms, 150 k-points, spin-polarised): 21 s on 16 vCPUs (AMD EPYC)."]}}